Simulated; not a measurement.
{"formula": "In10SnS14", "space_group": "Pm", "property": "electric field gradients and quadrupole couplings", "method": {"name": "r²SCAN", "program": "dft", "known_error": "In our tests on 74 crystals, 83 quadrupole couplings of various elements lay typically 10% from the measured ones, and within 25% four times in five, though small ones can be far off."}, "notes": ["The gradients are for atoms at rest. Vzz is the tensor's principal value of largest size. A coupling is the size of eQVzz/h, for the isotope's tabulated quadrupole moment Q (Stone, IAEA, INDC(NDS)-0833, 2021). A site's number counts its element's sites in the structure's order.", "Spin–orbit coupling is left out, which can move the gradients at and beside In and Sn. In our tests it moved some heavy elements' by next to nothing, and Bi's in Bi₂Se₃ by over half.", "The remaining notes are on the crystal's structure and ground state.", "The gap in r²SCAN is typically 20 to 30% too narrow, by our tests."], "caution": "Some of these results are doubtful; see the notes after them.", "structure": {"cell": {"a": 9.095, "b": 3.908, "c": 17.083, "beta": 101}, "sites": [["In", "1a", 0, 0, 0], ["In", "1a", 0.0162, 0, 0.5114], ["In", "1a", 0.2227, 0, 0.4116], ["In", "1a", 0.3954, 0, 0.661], ["In", "1a", 0.6939, 0, 0.1315], ["In", "1b", 0.0548, 0.5, 0.2067], ["In", "1b", 0.1135, 0.5, 0.7493], ["In", "1b", 0.3665, 0.5, 0.0617], ["In", "1b", 0.6728, 0.5, 0.5584], ["In", "1b", 0.8412, 0.5, 0.8019], ["Sn", "1a", 0.6596, 0, 0.3346], ["S", "1a", 0.1842, 0, 0.1377], ["S", "1a", 0.2899, 0, 0.7882], ["S", "1a", 0.4718, 0, 0.5166], ["S", "1a", 0.4939, 0, 0.0084], ["S", "1a", 0.7772, 0, 0.8828], ["S", "1a", 0.854, 0, 0.6125], ["S", "1a", 0.9001, 0, 0.2625], ["S", "1b", 0.1398, 0.5, 0.9515], ["S", "1b", 0.1864, 0.5, 0.6076], ["S", "1b", 0.2741, 0.5, 0.3286], ["S", "1b", 0.5573, 0.5, 0.195], ["S", "1b", 0.5877, 0.5, 0.6968], ["S", "1b", 0.8011, 0.5, 0.4325], ["S", "1b", 0.8535, 0.5, 0.0771]], "relaxed_in": "r²SCAN", "starting_structure": "a calculated one from the Alexandria database"}, "values": {"sites": {"In1": {"Vzz_1e21_V_per_m2": 6.91, "asymmetry": 0.82, "Vzz_axis": "at 50° to its shortest bond (to S)", "isotope": "115In", "quadrupole_coupling_size_MHz": 129, "highest_NQR_line_MHz": 20.3}, "In2": {"Vzz_1e21_V_per_m2": -27.0, "asymmetry": 0.03, "Vzz_axis": "along its bonds to In and S", "isotope": "115In", "quadrupole_coupling_size_MHz": 504, "highest_NQR_line_MHz": 84.1}, "In3": {"Vzz_1e21_V_per_m2": -13.4, "asymmetry": 0.85, "Vzz_axis": "towards a neighbouring In", "isotope": "115In", "quadrupole_coupling_size_MHz": 250, "highest_NQR_line_MHz": 39.2}, "In4": {"Vzz_1e21_V_per_m2": -7.52, "asymmetry": 0.34, "Vzz_axis": "towards a neighbouring S", "isotope": "115In", "quadrupole_coupling_size_MHz": 140, "highest_NQR_line_MHz": 23.2}, "In5": {"Vzz_1e21_V_per_m2": -8.92, "asymmetry": 0.36, "Vzz_axis": "towards a neighbouring S", "isotope": "115In", "quadrupole_coupling_size_MHz": 166, "highest_NQR_line_MHz": 27.4}, "In6": {"Vzz_1e21_V_per_m2": -6.65, "asymmetry": 0.26, "Vzz_axis": "towards a neighbouring S", "isotope": "115In", "quadrupole_coupling_size_MHz": 124, "highest_NQR_line_MHz": 20.6}, "In7": {"Vzz_1e21_V_per_m2": -15.2, "asymmetry": 0.87, "Vzz_axis": "towards a neighbouring In", "isotope": "115In", "quadrupole_coupling_size_MHz": 284, "highest_NQR_line_MHz": 44.3}, "In8": {"Vzz_1e21_V_per_m2": 9.96, "asymmetry": 0.48, "Vzz_axis": "at 89° to its shortest bond (to S)", "isotope": "115In", "quadrupole_coupling_size_MHz": 186, "highest_NQR_line_MHz": 30.4}, "In9": {"Vzz_1e21_V_per_m2": 2.89, "asymmetry": 0.04, "Vzz_axis": "at 51° to its shortest bond (to S)", "isotope": "115In", "quadrupole_coupling_size_MHz": 54.0, "highest_NQR_line_MHz": 9.0}, "In10": {"Vzz_1e21_V_per_m2": -14.6, "asymmetry": 1.0, "isotope": "115In", "quadrupole_coupling_size_MHz": 273, "highest_NQR_line_MHz": 41.5}, "Sn": {"Vzz_1e21_V_per_m2": -6.06, "asymmetry": 0.52}, "S1": {"Vzz_1e21_V_per_m2": -3.12, "asymmetry": 0.16, "isotope": "33S", "quadrupole_coupling_size_MHz": 5.24, "highest_NQR_line_MHz": 2.63}, "S2": {"Vzz_1e21_V_per_m2": -5.42, "asymmetry": 0.62, "isotope": "33S", "quadrupole_coupling_size_MHz": 9.09, "highest_NQR_line_MHz": 4.83}, "S3": {"Vzz_1e21_V_per_m2": 2.76, "asymmetry": 0.29, "isotope": "33S", "quadrupole_coupling_size_MHz": 4.64, "highest_NQR_line_MHz": 2.35}, "S4": {"Vzz_1e21_V_per_m2": -3.79, "asymmetry": 0.18, "isotope": "33S", "quadrupole_coupling_size_MHz": 6.37, "highest_NQR_line_MHz": 3.2}, "S5": {"Vzz_1e21_V_per_m2": -6.69, "asymmetry": 0.28, "isotope": "33S", "quadrupole_coupling_size_MHz": 11.2, "highest_NQR_line_MHz": 5.69}, "S6": {"Vzz_1e21_V_per_m2": 4.83, "asymmetry": 0.96, "isotope": "33S", "quadrupole_coupling_size_MHz": 8.1, "highest_NQR_line_MHz": 4.64}, "S7": {"Vzz_1e21_V_per_m2": 4.67, "asymmetry": 0.14, "isotope": "33S", "quadrupole_coupling_size_MHz": 7.84, "highest_NQR_line_MHz": 3.93}, "S8": {"Vzz_1e21_V_per_m2": -4.8, "asymmetry": 0.48, "isotope": "33S", "quadrupole_coupling_size_MHz": 8.05, "highest_NQR_line_MHz": 4.17}, "S9": {"Vzz_1e21_V_per_m2": -1.28, "asymmetry": 0.73, "isotope": "33S", "quadrupole_coupling_size_MHz": 2.14, "highest_NQR_line_MHz": 1.16}, "S10": {"Vzz_1e21_V_per_m2": -5.79, "asymmetry": 0.13, "isotope": "33S", "quadrupole_coupling_size_MHz": 9.72, "highest_NQR_line_MHz": 4.87}, "S11": {"Vzz_1e21_V_per_m2": -4.7, "asymmetry": 0.57, "isotope": "33S", "quadrupole_coupling_size_MHz": 7.89, "highest_NQR_line_MHz": 4.15}, "S12": {"Vzz_1e21_V_per_m2": 3.61, "asymmetry": 0.71, "isotope": "33S", "quadrupole_coupling_size_MHz": 6.05, "highest_NQR_line_MHz": 3.27}, "S13": {"Vzz_1e21_V_per_m2": -1.35, "asymmetry": 0.19, "isotope": "33S", "quadrupole_coupling_size_MHz": 2.26, "highest_NQR_line_MHz": 1.14}, "S14": {"Vzz_1e21_V_per_m2": 2.82, "asymmetry": 0.43, "isotope": "33S", "quadrupole_coupling_size_MHz": 4.73, "highest_NQR_line_MHz": 2.44}}}, "ground_state": {"method": "r²SCAN", "program": "dft", "energy_above_hull_meV_per_atom": 25, "magnetic_order": "none"}, "notes_on_the_results": {"notes": ["By Löwdin's projections, In10's p orbital along the axis of Vzz holds 0.65 electrons, and the two across it 0.45 each on average; In2's p orbital along the axis of Vzz holds 0.68 electrons, and the two across it 0.43 each on average; In7's p orbital along the axis of Vzz holds 0.67 electrons, and the two across it 0.45 each on average. These counts move charge from anions to cations, so they compare only between sites with like neighbours, and to about 0.03 electron. In our tests such counts followed large changes of a gradient, but not always those of about 10%.", "Where the asymmetry is near 1, Vzz's sign and axis say little."]}, "run_times": {"this_property": ["r²SCAN single point with electric field gradients (25 atoms, 80 k-points): 23 s on 16 vCPUs (AMD EPYC).", "r²SCAN single point (25 atoms, 80 k-points): 28 s on 16 vCPUs (AMD EPYC).", "Together these used 14 vCPU-minutes."]}}